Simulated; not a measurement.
{"formula": "RbK2PdF5", "space_group": "P4/mbm", "property": "Seebeck coefficient against doping and temperature", "of": {"carriers": "holes"}, "method": {"name": "Boltzmann equation at a constant relaxation time, on HSE06's bands with spin–orbit coupling, as our own script fitted them to its levels and r²SCAN's", "program": "The DFT code and BoltzTraP2 26.3.1", "known_error": "In our only tests with gaps over 1 eV in r²SCAN, on three oxides and TiCoSb, whose gaps reach 2.2 eV, it fell short of all 14 measured coefficients, typically by a third."}, "notes": ["BoltzTraP2 interpolated the bands from 24 k-points that symmetry leaves distinct, and misses further points near the edges by about 2 meV.", "Each mass is that of one parabolic band with as many holes and the same conductivity or Seebeck coefficient.", "The values without an axis are for grains of all orientations side by side.", "While one sign of carrier conducts, the coefficient depends on how the relaxation time changes with energy, and not on its length. The second set of values has scattering in proportion to the density of states, which in doped crystals missed measurements by more, nearly always falling short, and sometimes had the wrong sign.", "Doping only moves the Fermi level in the static crystal's bands, which is crude at 10²¹ per cm³. Phonon drag and polarons are left out, and whether the crystal can be so doped or so heated isn't calculated.", "The remaining notes are on the crystal's structure and ground state.", "In our tests on compounds of Rh, Ir, Pd, Pt or Au with oxygen or a halogen, the gap in r²SCAN was typically 30 to 50% narrower than HSE06's, which may itself be too wide."], "caution": "Some of these results are doubtful; see the notes after them.", "values": {"net_doping_per_cm3": [1e+18, 1e+19, 1e+20, 1e+21], "seebeck_coefficient_microvolt_per_K": {"300 K": [819, 620, 422, 221], "600 K": [847, 648, 450, 249], "900 K": [862, 664, 465, 264]}, "seebeck_coefficient_with_scattering_by_density_of_states_microvolt_per_K": {"300 K": [796, 598, 400, 203], "600 K": [844, 645, 447, 247], "900 K": [864, 666, 467, 267]}, "seebeck_coefficient_by_axis_microvolt_per_K": {"a": {"300 K": [818, 620, 421, 220], "600 K": [844, 646, 448, 246], "900 K": [858, 660, 462, 261]}, "c": {"300 K": [824, 626, 427, 231], "600 K": [870, 672, 473, 274], "900 K": [889, 692, 493, 294]}}, "conductivity_over_relaxation_time_1e18_per_ohm_m_s": {"300 K": [0.0013, 0.013, 0.13, 1.2], "600 K": [0.00065, 0.0065, 0.065, 0.61], "900 K": [0.00042, 0.0042, 0.042, 0.4]}, "conductivity_over_relaxation_time_by_axis_1e18_per_ohm_m_s": {"a": {"300 K": [0.0018, 0.018, 0.18, 1.7], "600 K": [0.00089, 0.0089, 0.088, 0.83], "900 K": [0.00056, 0.0056, 0.056, 0.53]}, "c": {"300 K": [0.00032, 0.0032, 0.032, 0.29], "600 K": [0.00018, 0.0018, 0.018, 0.17], "900 K": [0.00013, 0.0013, 0.013, 0.13]}}, "fermi_level_below_the_valence_band_top_eV": {"300 K": [-0.21, -0.15, -0.09, -0.02], "600 K": [-0.46, -0.34, -0.22, -0.1], "900 K": [-0.72, -0.54, -0.36, -0.18]}, "conductivity_mass_in_electron_masses": {"300 K": [21, 21, 21, 23], "600 K": [43, 43, 43, 46], "900 K": [67, 67, 68, 71]}, "seebeck_mass_in_electron_masses": {"300 K": [12, 12, 12, 11], "600 K": [7.7, 7.7, 7.7, 7.2], "900 K": [5.8, 5.8, 5.8, 5.5]}, "highest_power_factor_over_relaxation_time_1e10_W_per_m_K2_s": {"300 K": 6.0, "600 K": 3.8, "900 K": 2.8}, "doping_at_that_power_factor_per_cm3": {"300 K": 1e+21, "600 K": 1e+21, "900 K": 1e+21}, "seebeck_coefficient_at_that_power_factor_microvolt_per_K": {"300 K": 221, "600 K": 249, "900 K": 264}, "gap_of_these_bands_eV": 4.62}, "structure": {"cell": {"a": 7.154, "c": 6.215}, "sites": [["Rb", "2a", 0, 0, 0], ["K", "4h", 0.1725, 0.6725, 0.5], ["Pd", "2d", 0, 0.5, 0], ["F", "2b", 0, 0, 0.5], ["F", "8k", 0.363, 0.863, 0.2224]], "relaxed_in": "r²SCAN", "starting_structure": "a calculated one from the Materials Project"}, "ground_state": {"method": "r²SCAN", "program": "dft", "energy_above_hull_meV_per_atom": 0, "magnetic_order": "none"}, "notes_on_the_results": {"notes": ["The holes are so heavy that they may hop rather than move in bands, which the calculation assumes.", "The bands are r²SCAN's, corrected by a fit to HSE06's own levels at 29 k-points. Near the edges the fit misses a point that is left out of it by about 5 meV, on average.", "The bands have a gap of 4.62 eV, against a gap of 2.68 eV in r²SCAN with spin–orbit coupling.", "Within 0.3 eV of their top, the valence bands have maxima at A (one valley, shared by 2 bands), at Z (one valley, 0.04 eV lower), at R (one valley, 0.08 eV lower) and at R (2 valleys, 0.08 eV lower). Valleys with a barrier of under 15 meV between them count as one.", "The highest power factor is sought among the dopings of 10¹⁷ to 10²¹ per cm³ that give the coefficient the carriers' own sign, and leave the Fermi level within 0.5 eV of the gap. At 300, 600 and 900 K it is still rising at one of those limits."]}, "run_times": {"this_property": ["r²SCAN+SOC single point with band energies, 4 runs (18 atoms, 36 k-points): from 14 s (bands at 6 k-points) to 25 s (bands at 32 k-points) on 16 vCPUs (AMD EPYC), summing to 72 s.", "Gaussian-process model of a hybrid's correction to the bands, 3 runs: 2 s each on 4 vCPUs (AMD EPYC), summing to 6 s.", "HSE06+SOC single point with band energies, 4 runs (18 atoms, 3×3×3 k-mesh, light settings): from 59 s (bands at 5 k-points) to 67 s (bands at 6 k-points) on 32 vCPUs (AMD EPYC), summing to 4.2 min.", "BoltzTraP2, band interpolation and Boltzmann transport (18 atoms, 16 bands, 24 irreducible k-points): 6 s on 4 vCPUs (AMD EPYC).", "BoltzTraP2, band interpolation and search for valleys (18 atoms, 16 bands, 24 irreducible k-points): 3 s on 4 vCPUs (AMD EPYC).", "Together these used 2.6 vCPU-hours."]}}